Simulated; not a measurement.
{"formula": "Y3ScIn12", "space_group": "P4/mmm", "property": "plasma frequency and Fermi velocity", "method": {"name": "r²SCAN", "program": "The DFT code and BoltzTraP2 26.3.1", "known_error": "In our tests on 28 metals, its plasma frequencies missed the measured ones by 13% in the median and were mostly too high, most of all in the magnets Fe and FeSn, at 1.7 and 2.6 times the measured."}, "notes": ["BoltzTraP2 interpolated the bands from 6765 irreducible k-points. The sums over the Fermi surface are at 300 K, without spin–orbit coupling. The plasma frequency is Drude's, unscreened. All electrons are taken to have one mean free path λ, which isn't calculated. Correlations that make electrons heavier are left out."], "values": {"plasma_frequency_eV": 5.84, "rms_fermi_velocity_1e5_m_per_s": 8.01, "resistivity_times_mean_free_path_1e-16_ohm_m2": 12.6, "lowest_plasma_frequency_eV": 5.84, "highest_plasma_frequency_eV": 5.85, "resistivity_times_mean_free_path_along_best_axis_1e-16_ohm_m2": 12.6, "resistivity_times_mean_free_path_along_worst_axis_1e-16_ohm_m2": 12.7}, "structure": {"cell": {"a": 4.585, "c": 18.319}, "sites": [["Y", "1a", 0, 0, 0], ["Y", "2g", 0, 0, 0.2539], ["Sc", "1b", 0, 0, 0.5], ["In", "1c", 0.5, 0.5, 0], ["In", "1d", 0.5, 0.5, 0.5], ["In", "2h", 0.5, 0.5, 0.2522], ["In", "4i", 0, 0.5, 0.1267], ["In", "4i", 0, 0.5, 0.3806]], "relaxed_in": "r²SCAN", "starting_structure": "a calculated one from the Alexandria database"}, "ground_state": {"method": "r²SCAN", "program": "dft", "energy_above_hull_meV_per_atom": 1, "magnetic_order": "none"}, "notes_on_the_results": {"notes": ["The plasma frequency is 5.84 eV in the ab plane and 5.85 along c, with a root mean square of 5.84. On their own k-mesh, these sums have 0.49 states per eV and atom at the Fermi level.", "The resistivity times λ is 12.7 × 10⁻¹⁶ Ω m² in the ab plane and 12.6 along c, with a harmonic mean of 12.6."]}, "run_times": {"this_property": ["r²SCAN single point with band energies, 18 runs (16 atoms, 144 k-points): from 12 s (bands at 30 k-points) to 2.0 min (bands at 1,353 k-points) on 16 vCPUs (AMD EPYC), summing to 20 min.", "BoltzTraP2, band interpolation and Boltzmann transport, 6 runs (16 atoms, 9 bands): from 6 s (30 irreducible k-points) to 53 s (2,436 irreducible k-points) on 4 vCPUs (AMD EPYC), summing to 99 s.", "BoltzTraP2, band interpolation and Boltzmann transport (16 atoms, 9 bands, 6,765 irreducible k-points): 3.8 min on 32 vCPUs (AMD EPYC).", "Together these used 7.3 vCPU-hours."]}}